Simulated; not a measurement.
{"formula": "NiTi3S6", "space_group": "R-3", "property": "electric field gradients and quadrupole couplings", "method": {"name": "r²SCAN", "program": "our DFT code", "known_error": "In our tests on 74 crystals, none a known magnet or with a U, 83 quadrupole couplings lay typically 10% from the measured ones, but small ones can be far off, and in four salts with nearly degenerate d orbitals Fe's Mössbauer splittings were mostly 1.6 to 3 times too large."}, "notes": ["The gradients are for atoms at rest. Vzz is the tensor's principal value of largest size. A coupling is the size of eQVzz/h, for the isotope's tabulated quadrupole moment Q (Stone, IAEA, INDC(NDS)-0833, 2021). A site's number counts its element's sites in the structure's order.", "The gradient at Ni is less sure than the known error says. In our repeats of gradients over 0.3 × 10²¹ V/m² that passed our other checks, our DFT code's and VASP's sizes differed by over a quarter at 17 of 48 sites of Ni and 12 of 44 of Ir, against 4% of all others.", "The gradients are those of the magnetic state, whose order, uneven filling of the orbitals or slight distortion can give a site a gradient or an asymmetry that the structure's symmetry forbids. Where it makes a site's atoms differ, the largest is given. An NQR line leaves out the hyperfine field of that order, which would split it.", "The remaining notes are on the crystal's structure and ground state.", "Without a U, r²SCAN can turn an insulating sulfide or selenide with moments into a metal, as r²SCAN did GaV₄S₈ in our tests, though most such metals had no gap in HSE06 either.", "r²SCAN can give a metal moments that are too large, or that the real one lacks, and can choose the wrong order."], "caution": "Some of these results are doubtful; see the notes after them.", "structure": {"cell": {"a": 5.902, "c": 17.081}, "sites": [["Ni", "3a", 0, 0, 0], ["Ti", "3b", 0, 0, 0.5], ["Ti", "6c", 0, 0, 0.1714], ["S", "18f", 0.003, 0.3295, 0.0826]], "relaxed_in": "r²SCAN", "starting_structure": "a measured one from the Crystallography Open Database"}, "values": {"sites": {"Ni": {"Vzz_1e21_V_per_m2": 0.34, "asymmetry": 0.0, "isotope": "61Ni", "quadrupole_coupling_size_MHz": 1.32, "highest_NQR_line_MHz": 0.659}, "Ti1": {"Vzz_1e21_V_per_m2": -1.41, "asymmetry": 0.0, "Vzz_axis": "along c", "isotope": "49Ti", "quadrupole_coupling_size_MHz": 8.41, "highest_NQR_line_MHz": 1.8}, "Ti2": {"Vzz_1e21_V_per_m2": -1.78, "asymmetry": 0.0, "Vzz_axis": "along c", "isotope": "49Ti", "quadrupole_coupling_size_MHz": 10.6, "highest_NQR_line_MHz": 2.28}, "S": {"Vzz_1e21_V_per_m2": 3.88, "asymmetry": 0.22, "isotope": "33S", "quadrupole_coupling_size_MHz": 6.51, "highest_NQR_line_MHz": 3.28}}}, "ground_state": {"method": "r²SCAN", "program": "our DFT code", "energy_above_hull_meV_per_atom": 0, "magnetic_order": "ferrimagnetic"}, "notes_on_the_results": {"notes": ["At Ni and S, a coarser mesh of k-points may change the gradient by up to a quarter, or by 0.04 × 10²¹ V/m² where it is small."]}, "run_times": {"this_property": ["Our DFT code, r²SCAN single point with electric field gradients, 2 runs (10 atoms, spin-polarised): 80 s (11×11×11 k-mesh) and 2.6 min (14×14×14 k-mesh) on 16 vCPUs (AMD EPYC)."]}}